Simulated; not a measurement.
{"formula": "Bi3FeMo2O12", "space_group": "C2/c", "property": "band gap", "method": {"name": "HSE06, without phonons or spin–orbit coupling, but for the values that name the coupling", "program": "dft", "known_error": "In our tests on 44 magnetic insulators of 3d metals, HSE06 missed the measured gap, mostly an edge of absorption, by 0.7 eV on average, and was usually too wide."}, "notes": ["Excitations within a partly filled d shell can absorb light far below this gap.", "That is with the moments along c, and is only an estimate, since a magnet's band edges may be other states in the two methods.", "The remaining notes are on the crystal's structure and ground state.", "r²SCAN+U can choose the wrong magnetic order, or give one to a crystal that really has none."], "caution": "The crystal's structure or ground state is in some doubt; see the notes after the results.", "values": {"band_gap_eV": 3.56, "gap_type": null, "least_direct_gap_eV": null, "band_gap_with_spin_orbit_eV": 3.43, "sizes_of_the_largest_moments_within_atomic_spheres_μB": {"Fe": 3.89, "O": 0.13}}, "structure": {"cell": {"a": 16.95, "b": 11.656, "c": 5.283, "beta": 107.41}, "sites": [["Bi", "4e", 0, 0.1537, 0.25], ["Bi", "8f", 0.1515, 0.3873, 0.4071], ["Fe", "4e", 0, 0.6198, 0.25], ["Mo", "8f", 0.1684, 0.1275, 0.924], ["O", "8f", 0.0497, 0.2953, 0.5277], ["O", "8f", 0.0876, 0.4583, 0.0056], ["O", "8f", 0.092, 0.0464, 0.6963], ["O", "8f", 0.1153, 0.2089, 0.1178], ["O", "8f", 0.2171, 0.2123, 0.74], ["O", "8f", 0.2464, 0.0415, 0.1423]], "relaxed_in": "r²SCAN+U (U = 2.5 eV on Fe and 2.7 eV on Mo)", "starting_structure": "a calculated one from the Materials Project"}, "ground_state": {"method": "r²SCAN+U", "program": "dft", "energy_above_hull_meV_per_atom": 0, "band_gap_eV": 2.74, "band_gap_with_spin_orbit_eV": 2.61, "magnetic_order": "antiferromagnetic"}, "notes_on_the_results": {"notes": ["Whether the gap is direct is left open, since the calculated cell, of 72 atoms, is nearly 6 copies of a smaller one, whose bands it folds together.", "The gap with spin–orbit coupling is HSE06's, less the 0.13 eV that the coupling takes from the gap in r²SCAN+U on this structure.", "The remaining notes are on the crystal's structure and ground state.", "The ground state's band edges weren't searched for again with spin–orbit coupling, so its gap with that may be too wide."]}, "run_times": {"this_property": ["HSE06 single point with band energies (72 atoms, 8 k-points, bands at 3 k-points, spin-polarised): 6.0 min on 32 vCPUs (AMD EPYC)."]}}